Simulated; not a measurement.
{"formula": "LaPO4", "space_group": "I4_1/a", "property": "refractive index and optical absorption", "method": {"name": "r²SCAN by independent particles, moved to HSE06's gap, without excitons, local fields, phonons or spin–orbit coupling", "program": "dft", "known_error": "In our tests on 54 crystals with direct gaps over 1.2 eV, it missed the refractive index measured below the gap by 3% on average, while Abbe numbers were about a quarter too high, and absorption near the edge was often only half the measured."}, "notes": ["r²SCAN misplaces the f levels of La, so the transitions from or to them are unreliable.", "The onsets share the error of HSE06's gap. In our tests on 19 crystals other than halides to which it gave over 6 eV, HSE06 missed the measured gap, mostly an edge of absorption, by 0.65 eV on average, and was usually too narrow.", "Coordinates of k are in the reciprocal axes of the conventional cell.", "The remaining notes are on the crystal's structure and ground state.", "The gap in r²SCAN is typically 20 to 30% too narrow, by our tests."], "values": {"refractive_index_at_long_wavelengths": 1.78, "electronic_permittivity": 3.18, "refractive_index_at_589_nm": 1.8, "birefringence_at_long_wavelengths": 0.003, "birefringence_at_589_nm": 0.003, "abbe_number": 69, "onset_of_direct_absorption_at_1_per_μm_eV": 7.0, "onset_above_band_gap_eV": 0.13, "onset_of_direct_absorption_at_10_per_μm_eV": 7.21, "direct_absorption_at_589_nm_per_μm": 0, "efficiency_of_an_ideal_solar_cell_0.5_μm_thick_by_direct_absorption_percent": 0.0}, "measured": ["Measured on LaPO4 (monazite, P21/c): refractive index 1.84 (at 589 nm, greatest principal value).", "Measured on LaPO4 (monazite, P21/c): refractive index 1.785 (at 589 nm, least principal value)."], "structure": {"origin_choice": 2, "cell": {"a": 4.995, "c": 11.901}, "sites": [["La", "4a", 0, 0.25, 0.125], ["P", "4b", 0, 0.25, 0.625], ["O", "16f", 0.1016, 0.0125, 0.6964]], "relaxed_in": "r²SCAN", "starting_structure": "a calculated one from the Open Quantum Materials Database"}, "ground_state": {"method": "r²SCAN", "program": "dft", "energy_above_hull_meV_per_atom": 59, "magnetic_order": "none"}, "notes_on_the_results": {"notes": ["Every transition is moved up by 1.93 eV, which makes the least direct gap 6.98 eV, as in HSE06. The band gap in HSE06 is 6.88 eV, and without phonons nothing is absorbed between the two.", "The transition across r²SCAN's least direct gap, at a point near k = (0.28, 0.09, 0.02), is weak: its Kane energy 2|p|²/m is 0.05 eV, as a mean over polarisations (0.07 across c and 0.00 along c). No transition at that point up to 3.0 eV higher has a mean Kane energy of 1 eV.", "The polarisations' onsets lie close together: their spread, from where one reaches 1 per μm to where all do, is 0.04 eV.", "Up to 14 eV, the mean ε₂, smoothed by 0.1 eV, has peaks of 1.5 at 7.8 eV, 3.8 at 10.0 eV, 4.9 at 11.1 eV and 4.2 at 12.2 eV.", "The remaining notes are on the crystal's structure and ground state.", "The crystal lies 59 meV per atom above another structure of this formula, a measured one (COD 9001647) in space group P2_1/c."]}, "run_times": {"this_property": ["HSE06 single point with band energies (12 atoms, 32 k-points, bands at 6 k-points): 10 s on 16 vCPUs (Intel Xeon).", "r²SCAN single point with independent-particle optics (12 atoms, 128 k-points, 98 bands, k·p interpolation between the k-points): 44 s on 4 vCPUs (Intel Xeon).", "r²SCAN single point with independent-particle optics (12 atoms, 128 k-points, 1 k-point for the optics, 47 empty bands): 14 s on 4 vCPUs (Intel Xeon).", "Together these used 6.5 vCPU-minutes."]}}